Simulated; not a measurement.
{"formula": "Ta2VMo", "space_group": "Fm-3m", "property": "orbital make-up of the electronic states", "method": {"name": "r²SCAN, with Löwdin's projections of the states", "program": "our DFT code", "known_error": "In our tests on 61 crystals, our DFT code and VASP agreed within 0.05 eV on a centre and 1 point on a share nine times in ten, but another choice of orbitals often changes a share by 10 to 60% of itself, and typically moves a centre by 0.1 eV, or by 0.3 for an early metal's d and 0.7 for a metal's p."}, "notes": ["Our DFT code projects the states on free atoms' orbitals, made orthogonal by Löwdin's method, and our own script averages over energy, so counts and shares are approximate.", "A shell's centre is the mean energy of the middle 80% of its filled states, over all its element's atoms, and its marks are the means around their 10% and 90% points. Its count includes its share of the bonds, so a formally empty shell has one too.", "Energies are from the Fermi level, and states are counted down to −17 eV. A shell may have gaps between its marks, so its centre is a mean and needn't be a level. Weight in a distant band can pull a mark far out, and the centre too.", "Densities of states are of both spins, and are converged to about 5%, except beside narrow peaks and in dips. Those at the Fermi level are averaged over about 0.1 eV, so beside a steep edge they take in its tail.", "The rest of the states lies in shells that aren't named, such as most elements' outer s, or in no orbital, as between the atoms. Most metals' empty p shells aren't projected on, so their neighbours' counts and shares take in part of that weight.", "These states are calculated without spin–orbit coupling, which would split Ta 5d.", "The remaining notes are on the crystal's structure and ground state.", "r²SCAN can give a metal moments that are too large, or that the real one lacks, and can choose the wrong order."], "caution": "The crystal's structure or ground state is in some doubt; see the notes after the results.", "structure": {"cell": {"a": 6.413}, "sites": [["Ta", "8c", 0.25, 0.25, 0.25], ["V", "4a", 0, 0, 0], ["Mo", "4b", 0.5, 0.5, 0.5]], "relaxed_in": "r²SCAN", "starting_structure": "a calculated one from the Alexandria database"}, "values": {"filled_shells": {"Ta 5d": {"electrons_per_atom": 4.0, "centre_eV": -2.12, "lower_mark_eV": -4.0, "upper_mark_eV": -0.6}, "V 3d": {"electrons_per_atom": 3.8, "centre_eV": -1.59, "lower_mark_eV": -3.5, "upper_mark_eV": -0.4}, "Mo 4d": {"electrons_per_atom": 5.4, "centre_eV": -2.12, "lower_mark_eV": -3.9, "upper_mark_eV": -0.7}}, "states_at_the_fermi_level_per_eV_per_atom": 0.78, "mean_states_per_eV_per_atom_in_ranges_from_the_fermi_level": {"−1.5 to 0 eV": 1.21, "−0.3 to 0 eV": 0.73, "0 to 0.3 eV": 0.85, "0 to 1.5 eV": 0.59}, "shares_at_the_fermi_level_percent": {"Ta 5d": 39, "V 3d": 30, "Mo 4d": 14, "the rest": 17}, "states_at_the_fermi_level_per_eV_per_atom_of_its_element": {"Ta 5d": 0.61, "V 3d": 0.92, "Mo 4d": 0.44}}, "ground_state": {"method": "r²SCAN", "program": "our DFT code", "energy_above_hull_meV_per_atom": 58, "magnetic_order": "antiferromagnetic"}, "notes_on_the_results": {"notes": ["Within 1.5 eV of the Fermi level the density of states, per eV and atom and averaged over about 0.1 eV, is highest (1.77) at −1.00 eV. It stays above half of that from −2.23 to −0.43 eV, which reaches beyond those 1.5 eV. Within 1.5 eV of the Fermi level it is lowest (0.30) at +1.30 eV.", "The remaining notes are on the crystal's structure and ground state.", "In its magnetic order, a distortion strains the crystal by up to 0.3%, which is averaged out in the structure that is given."]}, "run_times": {"this_property": ["Our DFT code, r²SCAN single point with density of states (8 atoms, 9×9×9 k-mesh, 17×17×17 k-mesh for the density of states, spin-polarised): 45 s on 16 vCPUs (Intel Xeon)."]}}